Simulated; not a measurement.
{"formula": "NaCeO(AsO4)", "space_group": "C2/c", "property": "orbital make-up of the electronic states", "method": {"name": "r²SCAN, with Löwdin's projections of the states", "program": "our DFT code", "known_error": "In our tests on 61 crystals, our DFT code and VASP agreed within 0.05 eV on a centre and 1 point on a share nine times in ten, but another choice of orbitals often changes a share by 10 to 60% of itself, and typically moves a centre by 0.1 eV, or by 0.3 for an early metal's d and 0.7 for a metal's p."}, "notes": ["Our DFT code projects the states on free atoms' orbitals, made orthogonal by Löwdin's method, and our own script averages over energy, so counts and shares are approximate.", "A shell's centre is the mean energy of the middle 80% of its filled states, over all its element's atoms, and its marks are the means around their 10% and 90% points. Its count includes its share of the bonds, so a formally empty shell has one too.", "What a shell has below the lowest energy that is counted, as in the 2s bands of N, O and F, is left out, so its count can be short.", "Energies are from the valence-band top, and states are counted down to −12 eV, or −17 for As 4s. A shell may have gaps between its marks, so its centre is a mean and needn't be a level. Weight in a distant band can pull a mark far out, and the centre too.", "The shares of the highest filled and the lowest empty state are means over any states that are degenerate with them. Those within 0.3 eV can differ, since a flatter band nearby can outweigh that state.", "The rest of the states lies in shells that aren't named, such as most elements' outer s, or in no orbital, as between the atoms. Most metals' empty p shells aren't projected on, so their neighbours' counts and shares take in part of that weight.", "The d shell of Ce is wide enough to take in part of the neighbours' states, so its weight in the filled states can be too high.", "These states are calculated without spin–orbit coupling, which would split Ce 4f.", "The remaining notes are on the crystal's structure and ground state.", "The gap in r²SCAN is typically 20 to 30% too narrow, by our tests."], "structure": {"cell": {"a": 7.249, "b": 9.364, "c": 7.821, "beta": 112.69}, "sites": [["Na", "4e", 0, 0.3319, 0.25], ["Ce", "4a", 0, 0, 0], ["As", "4e", 0, 0.6716, 0.25], ["O", "4e", 0, 0.0839, 0.25], ["O", "8f", 0.1065, 0.2234, 0.6371], ["O", "8f", 0.1675, 0.4382, 0.9042]], "relaxed_in": "r²SCAN", "starting_structure": "a calculated one from the Alexandria database"}, "values": {"filled_shells": {"Ce 5d": {"electrons_per_atom": 1.4, "centre_eV": -2.67, "lower_mark_eV": -5.3, "upper_mark_eV": -1.2}, "Ce 4f": {"electrons_per_atom": 0.9, "centre_eV": -1.07, "lower_mark_eV": -2.8, "upper_mark_eV": -0.1}, "As 4s": {"electrons_per_atom": 0.5, "centre_eV": -7.93, "lower_mark_eV": -10.5, "upper_mark_eV": -7.7}, "As 4p": {"electrons_per_atom": 1.2, "centre_eV": -4.47, "lower_mark_eV": -4.9, "upper_mark_eV": -3.4}, "O 2p": {"electrons_per_atom": 4.8, "centre_eV": -1.99, "lower_mark_eV": -4.8, "upper_mark_eV": -0.7}}, "shares_within_0.3_eV_of_the_valence_band_top_percent": {"O 2p": 65, "Ce 4f": 25, "Ce 5d": 1, "the rest": 9}, "shares_within_0.3_eV_of_the_conduction_band_bottom_percent": {"Ce 4f": 97, "O 2p": 2}, "shares_of_the_highest_filled_state_percent": {"O 2p": 60, "Ce 4f": 31, "the rest": 9}, "shares_of_the_lowest_empty_state_percent": {"Ce 4f": 100}}, "ground_state": {"method": "r²SCAN", "program": "our DFT code", "energy_above_hull_meV_per_atom": 38, "magnetic_order": "none"}, "run_times": {"this_property": ["Our DFT code, r²SCAN single point with density of states (16 atoms, 100 k-points, 800-point k-mesh for the density of states): 15 s on 16 vCPUs (AMD EPYC)."]}}